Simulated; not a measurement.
{"formula": "ErAuPb", "space_group": "F-43m", "property": "band gap", "method": {"name": "HSE06, without phonons or spin–orbit coupling", "program": "our DFT code", "known_error": "In our tests HSE06 closed several narrow gaps, of up to 0.3 eV, and an optical one of 0.75 eV. A zero can also be false where the real crystal has a lower symmetry."}, "notes": ["The remaining notes are on the crystal's structure and ground state.", "Er is calculated as trivalent, with its 4f electrons held in the core, so their moment and levels are left out. Its PAW file is pslibrary's, regenerated with an added f projector that was set by agreement with VASP.", "The ground state's values with spin–orbit coupling are our DFT code's without it, plus the changes that VASP finds in r²SCAN, since our DFT code can't add it with our PAW files that hold 4f electrons in the core."], "caution": "Some of these results are doubtful; see the notes after them.", "structure": {"cell": {"a": 6.739}, "sites": [["Er", "4a", 0, 0, 0], ["Au", "4c", 0.25, 0.25, 0.25], ["Pb", "4b", 0.5, 0.5, 0.5]], "relaxed_in": "r²SCAN", "starting_structure": "a measured one from the Crystallography Open Database"}, "values": {"band_gap_eV": 0.0}, "ground_state": {"method": "r²SCAN", "program": "our DFT code", "energy_above_hull_meV_per_atom": 0, "band_gap_eV": 0.0, "band_gap_with_spin_orbit_eV": 0.0, "magnetic_order_without_4f_moments": "none"}, "notes_on_the_results": {"notes": ["The bands touch, cross or nearly do, so any gap is under 0.05 eV.", "The band edges aren't followed once the gap has closed, so how far the bands overlap or have crossed is unknown.", "With spin–orbit coupling a gap may open where bands touch or cross.", "The remaining notes are on the crystal's structure and ground state.", "The ground state's bands, in r²SCAN, touch or overlap only slightly, and that functional can close a real gap."]}, "run_times": {"this_property": ["Our DFT code, HSE06 single point with band energies (3 atoms, 6×6×6 k-mesh, bands at 2 k-points): 21 s on 16 vCPUs (AMD EPYC)."]}}